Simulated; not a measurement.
{"formula": "ZrCrB4", "space_group": "Cmmm", "property": "orbital make-up of the electronic states", "method": {"name": "r²SCAN, with Löwdin's projections of the states", "program": "our DFT code", "known_error": "In our tests on 61 crystals, our DFT code and VASP agreed within 0.05 eV on a centre and 1 point on a share nine times in ten, but another choice of orbitals often changes a share by 10 to 60% of itself, and typically moves a centre by 0.1 eV, or by 0.3 for an early metal's d and 0.7 for a metal's p."}, "notes": ["Our DFT code projects the states on free atoms' orbitals, made orthogonal by Löwdin's method, and our own script averages over energy, so counts and shares are approximate.", "A shell's centre is the mean energy of the middle 80% of its filled states, over all its element's atoms, and its marks are the means around their 10% and 90% points. Its count includes its share of the bonds, so a formally empty shell has one too.", "Energies are from the Fermi level, and states are counted down to −17 eV. A shell may have gaps between its marks, so its centre is a mean and needn't be a level. Weight in a distant band can pull a mark far out, and the centre too.", "Densities of states are of both spins, and are converged to about 5%, except beside narrow peaks and in dips. Those at the Fermi level are averaged over about 0.1 eV, so beside a steep edge they take in its tail.", "The rest of the states lies in shells that aren't named, such as most elements' outer s, or in no orbital, as between the atoms. Most metals' empty p shells aren't projected on, so their neighbours' counts and shares take in part of that weight.", "The remaining notes are on the crystal's structure and ground state.", "r²SCAN can give a metal moments that are too large, or that the real one lacks, and can choose the wrong order."], "structure": {"cell": {"a": 7.168, "b": 9.182, "c": 3.299}, "sites": [["Zr", "4i", 0, 0.1985, 0], ["Cr", "4g", 0.3286, 0, 0], ["B", "4h", 0.1211, 0, 0.5], ["B", "4j", 0, 0.4064, 0.5], ["B", "8q", 0.2245, 0.3413, 0.5]], "relaxed_in": "r²SCAN", "starting_structure": "a calculated one, made by putting other elements into a structure from the Materials Project or the Crystallography Open Database and relaxing it with the learned potential PET-OMat"}, "values": {"filled_shells": {"Zr 4d": {"electrons_per_atom": 2.9, "centre_eV": -4.11, "lower_mark_eV": -9.4, "upper_mark_eV": -1.0}, "Cr 3d": {"electrons_per_atom": 5.1, "centre_eV": -2.95, "lower_mark_eV": -7.1, "upper_mark_eV": -0.7}, "B 2p": {"electrons_per_atom": 2.5, "centre_eV": -5.38, "lower_mark_eV": -10.2, "upper_mark_eV": -2.4}}, "states_at_the_fermi_level_per_eV_per_atom": 0.22, "mean_states_per_eV_per_atom_in_ranges_from_the_fermi_level": {"−1.5 to 0 eV": 0.21, "−0.3 to 0 eV": 0.22, "0 to 0.3 eV": 0.29, "0 to 1.5 eV": 0.38}, "shares_at_the_fermi_level_percent": {"Cr 3d": 56, "Zr 4d": 24, "B 2p": 18, "the rest": 3}, "states_at_the_fermi_level_per_eV_per_atom_of_its_element": {"Zr 4d": 0.31, "Cr 3d": 0.73, "B 2p": 0.057}}, "ground_state": {"method": "r²SCAN", "program": "our DFT code", "energy_above_hull_meV_per_atom": 0, "magnetic_order": "antiferromagnetic"}, "notes_on_the_results": {"notes": ["Within 1.5 eV of the Fermi level the density of states, per eV and atom and averaged over about 0.1 eV, is highest (0.50) at +1.45 eV. Within 1.5 eV of the Fermi level it is lowest (0.16) at −0.90 eV."]}, "run_times": {"this_property": ["Our DFT code, r²SCAN single point with density of states (24 atoms, 220 k-points, 1,260-point k-mesh for the density of states, spin-polarised): 34 s on 16 vCPUs (AMD EPYC)."]}}